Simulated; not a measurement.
{"fragment": "CO2", "formula": "CO2", "covered_by": "O*, 12 in the cell, or 8.9 a nm²", "face": "Ru(10-15)", "about": "Part of a network of reactions for the thermal atomic layer deposition of Ru on itself. The slab was cut from the crystal at rev-vdW-DF2's lattice (a = 2.711, c = 4.276 Å), and is 7.2 Å thick, with its lowest 50% of atoms held. It has narrow (0001) terraces, between steps of both close-packed sorts. In rev-vdW-DF2's tests of this slab with Cl, CO and an adatom, a finer k-mesh than the energies' moved an energy of adsorption by up to 0.01 eV (0.6%), a wider cell (where the site was the same) by 0.01 eV (0.6%), and more held layers by 0.13 eV (7.0%), where the percentages are of those energies' mean size.", "method": "Plane-wave PAW DFT in our DFT code. rev-vdW-DF2 made the structures and vibrations, from starts that learned potentials proposed, and r²SCAN+rVV10, optB88-vdW and RPBE are single points on those structures. optB88-vdW is close kin to rev-vdW-DF2, so their agreement shows little. RPBE has no dispersion, so it binds large fragments too weakly, to the slab and to each other. A star marks what is adsorbed. Energies are electronic, with no zero-point energy unless they say so. PET-MAD ran with D3 dispersion. The slab is Ru80, with its lowest 40 atoms held, in a cell of 1.35 nm² by 25 Å, with a dipole correction. Its k-mesh is 2×2 shifted for structures and 3×3 for energies, which are extrapolated from a Gaussian smearing of 0.2 eV. Each energy had a search for lower electronic states. rev-vdW-DF2's also tested for a magnet, and the other methods have spin only where it found one. In a bond or a structure the slab's atoms are marked (s) and the layer's (l), and z is from the slab's highest atom under the layer alone. Atoms count as bonded within 1.22 times the sum of their covalent radii plus 0.1 Å, and hollows of different stacking aren't told apart. Wavenumbers are with the slab held still, so by the reduced mass the stretch of a bond to one of its atoms is too low, by up to about half where that atom is much the lighter. The layer is held still too, so the stretch of a heavy atom's bond to one of its light atoms can be several times too low. The layer's copies are spectators, and whatever the equation names is added to them. Every structure has that same count, which stay whole on the slab but are arranged anew, and its energy is taken against the layer alone, as its own search arranged it, which needn't be the lowest way. What is added can squeeze the spectators into the rest of a small cell, which can cost more than on a wide face at this coverage. Only a metal atom that is added, bare or in a complex, may bond to spectators, and not if one of its ligands is their like. Any other bond to one counts as another species, and so as another step. Whether such a layer would form, or last at a process's temperature, isn't tested here.", "the_layer_alone_in_rev-vdW-DF2": {"copies_by_their_bonds": {"O to 3 Ru": 8, "O to 2 Ru": 4}}, "known_errors": ["Against 9 binding energies of H, O and small molecules on Ru, Rh and Ir, derived from measurements, the mean absolute error was 0.33 eV (29% of the mean size) in rev-vdW-DF2, 0.49 (43%) in r²SCAN+rVV10, 0.33 (29%) in optB88-vdW and 0.29 (25%) in RPBE. In rev-vdW-DF2, all of them were too strong. RPBE's error is mostly that of NH₃ and two alkanes, which it binds too weakly or not at all. In rev-vdW-DF2, 7 differences between them of over 0.2 eV (0.61 on average) were 25% off, and 100% had the right sign. So rev-vdW-DF2 missed our pass mark (0.2 eV and 25%, with differences under 50% off and 85% right in sign). Trends between faces are barely tested. No measured case had a halogen, a precursor or a large ligand, or was on Mo or a compound.", "That check is of clean faces. Among spectators only two values were checked, water's binding among O on Ru and CO's barrier to burning among O on Rh (with 0.44 of a layer, against the measured 0.5), and the mean absolute error was 0.18 eV (20% of the mean size) in rev-vdW-DF2, 0.33 (37%) in r²SCAN+rVV10, 0.18 (21%) in optB88-vdW and 0.27 (30%) in RPBE. These are too few for a pass.", "A lower arrangement may exist. A fragment that is no step's reactant has seldom had such a start.", "Of 161 random states and tops on covered faces, a search twice as long from another seed found one lower by over 0.1 eV for 29 (18%), by 1.12 eV at most, and only a higher one for 25. It found one for 1 of the 2 that had none.", "In 14 random cases with no spin in the narrower cells, VASP's r²SCAN+rVV10 gave the saddles' heights over their two ends within 0.008 eV of this program's on average (1.0% of their mean size), and 0.04 eV at worst."], "search": "The learned potential PET-MAD relaxed 64 starts, and then 32 changes to the lowest. Another learned potential relaxed the lowest again. DFT relaxed 5 of the proposed structures.", "reaction": "CO2(g) → CO2*", "its_energy_eV": {"covered": {"rev-vdW-DF2": -0.34, "r²SCAN+rVV10": -0.5, "optB88-vdW": -0.42, "RPBE": 0.17, "range": "0.67 eV, 187% of their mean size (0.16 eV without RPBE)", "signs": "differ, but only by RPBE's"}, "clean": {"rev-vdW-DF2": -1.19, "r²SCAN+rVV10": -1.48, "optB88-vdW": -1.13, "RPBE": -0.19}}, "rise_from_the_clean_face_eV": {"rev-vdW-DF2": 0.85, "r²SCAN+rVV10": 0.98, "optB88-vdW": 0.71, "RPBE": 0.36, "range": "0.62 eV, 86% of their mean size (0.27 eV without RPBE)", "signs": "agree"}, "in_rev-vdW-DF2": {"bonded": "no bond to the slab", "bonded_on_the_clean_face": "O to 1 Ru; C to 1 Ru; O to 2 Ru", "bonds_to_the_slab_Å": "none, and the nearest contact is 2.57 Å", "own_bonds_Å": {"O1–C2": 1.18, "C2–O3": 1.16}, "bader_charge_e": 0.01, "bader_charges_e": {"O1": -1.12, "C2": 2.19, "O3": -1.06}, "work_function_eV": {"the_layer_alone": 6.38, "with_it": 6.17}, "wavenumbers_cm-1": "42 61 75 83 123 612 617 1310 2326", "to_the_nearest_spectators_Å": ["C2–O(l) 2.83", "C2–O(l) 2.83", "O1–O(l) 3.08"], "structure_Å": "O1 0.00 0.00 2.10; C2 -1.15 -0.12 2.33; O3 -2.27 -0.24 2.60; O(l) -1.45 -1.52 -0.11; O(l) -1.74 1.18 -0.11; O(l) 2.52 -1.10 0.70"}, "notes": ["CO2* is bound differently on the clean face (O to 1 Ru; C to 1 Ru; O to 2 Ru), so the two faces' values are of unlike states."], "run_times": ["a search for a fragment's layers with the learned potential PET-MAD (112 atoms): 3,385 s on 16 vCPUs (AMD EPYC).", "anneals by molecular dynamics, and relaxations with a learned potential, and not DFT (92 atoms): 122 s on one shared H100.", "relaxations with a learned potential, and not DFT, 2 runs (92 to 95 atoms): 2 s each on one shared H100.", "rev-vdW-DF2 relaxation of a slab in our DFT code, 9 runs (92 to 95 atoms): 61 to 528 s each on 16 vCPUs (AMD EPYC, Intel Xeon).", "rev-vdW-DF2 single point on a slab in our DFT code, with a search for lower electronic states, 4 runs (92 to 95 atoms): 26 to 1,300 s each on 16 vCPUs (AMD EPYC, Intel Xeon).", "a search for a fragment's poses with the learned potential PET-MAD (83 atoms): 687 s on 16 vCPUs (Intel Xeon).", "a search for a fragment's poses among spectators with the learned potential PET-MAD (95 atoms): 292 s on 16 vCPUs (Intel Xeon).", "r²SCAN+rVV10 single point on a slab in our DFT code, with a search for lower electronic states, 2 runs (92 to 95 atoms): 371 to 874 s each on 16 vCPUs (AMD EPYC, Intel Xeon).", "optB88-vdW single point on a slab in our DFT code, with a search for lower electronic states, 2 runs (92 to 95 atoms): 84 to 192 s each on 16 vCPUs (AMD EPYC, Intel Xeon).", "RPBE single point on a slab in our DFT code, with a search for lower electronic states, 2 runs (92 to 95 atoms): 131 to 231 s each on 16 vCPUs (Intel Xeon).", "rev-vdW-DF2 force constants of an adsorbate by finite differences in our DFT code (95 atoms): 1,525 s on 16 vCPUs (Intel Xeon)."]}